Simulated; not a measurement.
{"formula": "TlUWO6", "space_group": "Imma", "property": "refractive index and optical absorption", "method": {"name": "r²SCAN+U by independent particles, moved to HSE06's gap, without excitons, local fields, phonons or spin–orbit coupling", "program": "dft", "known_error": "We have no test on magnets, and in our tests on 54 other crystals with direct gaps over 1.2 eV, it missed the refractive index measured below the gap by 3% on average."}, "notes": ["Spin–orbit coupling, which is left out, splits a partly filled f shell, and may change the gap and this spectrum markedly.", "The onsets share the error of HSE06's gap. We have no test on such magnets, and in our tests on four magnetic dioxides of actinides HSE06 missed the measured gap by 0.3 eV on average.", "The remaining notes are on the crystal's structure and ground state.", "The ground state's moments on uranium are the spins alone, without the orbital moments that spin–orbit coupling brings. The real moments on uranium, and their order, may be quite different, or they may vanish.", "In our tests on UO₂, CeO₂ and CeF₃, the gap in r²SCAN+U was about 1 to 3 eV too narrow (against the measured gaps in Chen and Kaltsoyannis, J. Phys. Chem. C 126, 11426, 2022; Lukens et al., Chemical Science, 2023; and Itoh et al., Journal of Luminescence, 2009).", "With spin–orbit coupling a gap in r²SCAN+U is usually too narrow, so it needn't be nearer the real one than the gap without.", "r²SCAN+U can choose the wrong magnetic order, or give one to a crystal that really has none."], "caution": "The crystal's structure or ground state is in some doubt; see the notes after the results.", "values": {"refractive_index_at_long_wavelengths": 2.15, "electronic_permittivity": 4.62, "refractive_index_at_589_nm": 2.23, "refractive_index_at_589_nm_by_polarisation": {"along a": 2.22, "along b": 2.23, "along c": 2.25}, "birefringence_at_long_wavelengths": 0.025, "birefringence_at_589_nm": 0.023, "abbe_number": null, "onset_of_direct_absorption_at_1_per_μm_eV": 4.0, "onset_above_band_gap_eV": 1.42, "onset_of_direct_absorption_at_10_per_μm_eV": 4.24, "direct_absorption_at_589_nm_per_μm": 0, "efficiency_of_an_ideal_solar_cell_0.5_μm_thick_by_direct_absorption_percent": 0.8}, "structure": {"cell": {"a": 7.372, "b": 7.77, "c": 10.918}, "sites": [["Tl", "4e", 0, 0.25, 0.6718], ["U", "4a", 0, 0, 0], ["W", "4c", 0.25, 0.25, 0.25], ["O", "4e", 0, 0.25, 0.2965], ["O", "4e", 0, 0.25, 0.9171], ["O", "16j", 0.2009, 0.0745, 0.1323]], "relaxed_in": "r²SCAN+U (U = 1 eV on uranium and 3 eV on W)", "starting_structure": "a calculated one from the Alexandria database"}, "ground_state": {"method": "r²SCAN+U", "program": "dft", "energy_above_hull_meV_per_atom": 48, "magnetic_order": "antiferromagnetic"}, "notes_on_the_results": {"notes": ["Every transition is moved up by 0.96 eV, which makes the least direct gap 2.58 eV, as in HSE06. That is also its band gap.", "The transition across r²SCAN+U's least direct gap is forbidden or nearly so: its Kane energy 2|p|²/m is under 0.01 eV. The first transition at that point whose mean Kane energy is 1 eV or more lies 1.64 eV higher.", "Direct absorption that is under 1 per μm, but can still matter in a thick piece, begins at the least direct gap of 2.58 eV.", "Some polarisation reaches 1 per μm at 3.90 eV, and at 4.11 eV all of them do, a spread of 0.21 eV. By axis, it is first reached at 3.91 eV along a, 4.11 eV along b and 3.90 eV along c.", "Up to 10 eV, the mean ε₂, smoothed by 0.1 eV, has a peak of 7.7 at 5.1 eV.", "The mean index rises by 0.0683 from 656 to 486 nm, for an Abbe number of 18.1, which doesn't count, since the crystal absorbs at or near those wavelengths.", "Sunlight (AM1.5G) offers 5.3 mA/cm² above the band gap of 2.58 eV, of which a film 500 nm thick on a mirror, with no reflection at its front, absorbs 0.4. With only the radiative loss of a perfect absorber with that gap, a film's efficiency would be 0.8%.", "In a magnet one shift for all transitions is crude, and those within an ion's own shell, which colour many such crystals, are missing. With Tl and uranium, spin–orbit coupling could lower the edge by anything from almost nothing to about 1.2 eV, and no value from this spectrum is corrected for that. If p, d or f levels of Tl, uranium and W form a band edge, spin–orbit coupling mixes them, which can brighten a weak or forbidden transition, though not one that parity forbids, and can shrink the spread between polarisations. r²SCAN+U misplaces the f levels of uranium, so the transitions from or to them are unreliable.", "The remaining notes are on the crystal's structure and ground state.", "The ground state's band edges weren't searched for again with spin–orbit coupling, so its gap with that may be too wide."]}, "run_times": {"this_property": ["HSE06 single point with band energies, 2 runs (36 atoms, 18 k-points, bands at 7 k-points, spin-polarised): 14 to 17 min each on 32 vCPUs (Intel Xeon).", "PBEsol+U single point, 2 runs (36 atoms, 4 k-points, spin-polarised): 35 to 49 s each on 4 vCPUs (Intel Xeon).", "PBEsol+U search for the lowest filling of the orbitals (36 atoms, 4 k-points, spin-polarised, light settings): 2.5 min on 4 vCPUs (Intel Xeon).", "r²SCAN+U single point with independent-particle optics, 2 runs (36 atoms, 64 k-points, spin-polarised): 88 s (1 k-point for the optics, 123 empty bands) and 79 min (193 empty bands, k·p interpolation between the k-points) on 16 vCPUs (Intel Xeon).", "Together these used 39 vCPU-hours."]}}